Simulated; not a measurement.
{"formula": "NbS3", "space_group": "P-1", "property": "dielectric response", "method": {"name": "r²SCAN perturbation theory for the field, and r²SCAN+rVV10 finite displacements for the vibrations, at 0 K", "program": "dft", "known_error": "In our tests against measurements, in r²SCAN, electronic permittivities over 5, in transition metals' compounds, were typically 16% too high (12 crystals), and static ones under 20 in those compounds were 13% off (10, mostly measured at room temperature)."}, "notes": ["In our tests on crystals that have gaps under 1.5 eV and no Pb or Bi, the electronic permittivity was up to 40% off.", "The indices and the reflectance, at normal incidence, hold well below the gap and above the vibrations, and the polarisability is by Clausius and Mossotti's relation. A single permittivity is a mean over directions, and the single index and the reflectance follow from the mean electronic permittivity. The principal indices are listed lowest first, and the birefringence is their spread.", "Tensors have x along a and y in the plane of a and b, and a Born tensor is that of the atom at its site's listed position, with a row for each direction of the field. An element's sites are numbered in the structure's order.", "The listed frequencies are harmonic, at Γ and transverse, with each degenerate set given once. Stability away from Γ wasn't calculated."], "caution": "The crystal's structure or ground state is in some doubt; see the notes after the results.", "values": {"static_permittivity": 10.4, "electronic_permittivity": 9.47, "ionic_permittivity": 0.92, "refractive_index": 3.08, "principal_refractive_indices": [2.525, 3.135, 3.496], "birefringence": 0.971, "reflectance_below_the_gap": 0.26, "electronic_polarisability_Å3_per_formula_unit": 13.6, "static_permittivity_tensor": [[11.4, 0, 0.04], [0, 13.2, 0.17], [0.04, 0.17, 6.54]], "electronic_permittivity_tensor": [[9.83, 0, 0.03], [0, 12.2, 0.14], [0.03, 0.14, 6.38]], "born_charges_e": [{"site": "Nb1", "mean": 1.73, "tensor": [[2.47, 0.01, 0.02], [0.02, 2.03, 0.1], [0.03, 0.1, 0.7]]}, {"site": "Nb2", "mean": 1.94, "tensor": [[2.35, 0, 0.03], [-0.01, 2.64, 0.02], [-0.01, -0.01, 0.84]]}, {"site": "S1", "mean": -0.5, "tensor": [[-0.23, 0.02, -0.11], [0.03, -1.16, 0.03], [-0.73, 0, -0.12]]}, {"site": "S2", "mean": -0.27, "tensor": [[-0.23, -0.04, -0.39], [-0.19, -0.52, -0.04], [-0.96, -0.02, -0.06]]}, {"site": "S3", "mean": -1.27, "tensor": [[-2.04, 0, 0], [0.01, -1.14, 0.06], [-0.02, -0.01, -0.62]]}, {"site": "S4", "mean": -0.8, "tensor": [[-2.05, 0, -0.01], [-0.02, 0.07, -0.17], [-0.01, -0.04, -0.42]]}, {"site": "S5", "mean": -0.33, "tensor": [[-0.13, 0.02, 0.35], [0.2, -0.7, -0.01], [0.97, 0.03, -0.15]]}, {"site": "S6", "mean": -0.51, "tensor": [[-0.15, -0.01, 0.11], [-0.03, -1.23, 0.01], [0.74, -0.04, -0.16]]}], "infrared_active_frequencies_cm-1": [66, 108, 153, 155, 189, 201, 231, 240, 246, 268, 275, 300, 310, 323, 331, 335, 338, 351, 400, 564, 577], "permittivity_that_each_adds": [0.03, 0.01, 0.0, 0.01, 0.0, 0.01, 0.02, 0.12, 0.19, 0.03, 0.01, 0.01, 0.0, 0.17, 0.06, 0.12, 0.09, 0.01, 0.01, 0.01, 0.03], "other_optical_frequencies_cm-1": [66, 81, 107, 130, 152, 154, 164, 192, 199, 232, 262, 263, 275, 299, 304, 308, 317, 327, 339, 352, 352, 392, 564, 580], "highest_polar_longitudinal_frequency_cm-1": 581}, "structure": {"cell": {"a": 4.995, "b": 6.754, "c": 9.184, "alpha": 90.07, "beta": 97.19, "gamma": 90.02}, "sites": [["Nb", "2i", 0.2137, 0.0973, 0.3447], ["Nb", "2i", 0.2167, 0.6492, 0.3537], ["S", "2i", 0.0244, 0.6229, 0.8126], ["S", "2i", 0.0352, 0.133, 0.837], ["S", "2i", 0.26, 0.3661, 0.544], ["S", "2i", 0.2651, 0.8856, 0.5633], ["S", "2i", 0.3662, 0.8678, 0.1564], ["S", "2i", 0.3779, 0.3764, 0.1857]], "relaxed_in": "r²SCAN+rVV10", "starting_structure": "a calculated one from the Materials Project"}, "ground_state": {"method": "r²SCAN+rVV10", "program": "dft", "energy_above_hull_meV_per_atom": 21, "magnetic_order": "none"}, "notes_on_the_results": {"notes": ["Light that passes straight through the layers has indices of 3.135 and 3.495, which differ by 0.360.", "Of the 0.92 that the ions add to the mean permittivity, 0.19 comes from the vibration at 246 cm⁻¹ (kinetic energy 97% S), 0.17 from that at 323 cm⁻¹ (67% S and 33% Nb) and 0.12 from that at 335 cm⁻¹ (65% S and 35% Nb). The lowest vibration that adds 0.1 or more is at 240 cm⁻¹ (89% S and 11% Nb), and adds 0.12. The polar vibrations' mean frequency, weighted by what each adds and taken over inverse squares, is 286 cm⁻¹. That leaves out those under 189 cm⁻¹, which together add only 0.04.", "The lowest optical vibration's kinetic energy is 98% S, and the highest one's 99% S.", "The structure's symmetry forbids piezoelectricity.", "The remaining notes are on the crystal's structure and ground state.", "The crystal lies 21 meV per atom above another structure of this formula, one from the Materials Project in space group P2_1/m.", "In r²SCAN+rVV10, a gap as narrow as this crystal's is often half the real one, or less."]}, "run_times": {"this_property": ["r²SCAN+rVV10 finite-difference Γ-point phonons with their ground state (16 atoms, 128 k-points): 37 min on 16 vCPUs (AMD EPYC).", "r²SCAN DFPT permittivity and Born charges with their ground state (16 atoms, 128 k-points, 864-point k-mesh for the field's response in a reduced basis): 6.0 min on 16 vCPUs (AMD EPYC).", "Together these used 12 vCPU-hours."]}}